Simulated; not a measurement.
{"formula": "Ta3SiN4", "space_group": "Pm-3m", "property": "dilute substitutional solute", "of": {"solute": "Ga"}, "method": {"name": "r²SCAN supercell, relaxed in a fixed cell and corrected for its strain", "program": "dft", "known_error": "In pure non-magnetic metals, plain r²SCAN missed 22 measured heats of solution by 0.13 eV on average and up to 0.5, 32 changes of volume by 0.6 Å³ and up to 3.8, with transition metals' the worst, and 18 bindings with a vacancy by 0.07 eV and up to 0.2, and all three heats at saturation were 0.3 to 0.7 eV too high; no compound was checked."}, "notes": ["One atom of Ga took the place of one of Si or Ta or N in a supercell of 72 atoms that repeats every 9.8 Å, and the atoms were relaxed in the fixed cell. Each of four unlike sites was calculated.", "No site between the atoms was calculated. Each relaxation kept its starting symmetry, so a lower form with less would have been missed. Zero-point motion and the entropy of vibrations are left out.", "An element's sites are numbered in the order in which the structure lists them.", "The values leave out spin–orbit coupling."], "values": {"heat_of_solution_from_its_element_eV": null, "heat_of_solution_at_saturation_eV": null, "change_of_volume_Å3_per_solute_atom": null, "strongest_binding_with_a_neighbouring_vacancy_that_is_not_rare_at_that_chemical_potential_eV": null}, "structure": {"cell": {"a": 4.391}, "sites": [["Ta", "3c", 0, 0.5, 0.5], ["Si", "1a", 0, 0, 0], ["N", "1b", 0.5, 0.5, 0.5], ["N", "3d", 0.5, 0, 0]], "relaxed_in": "r²SCAN", "starting_structure": "an ordered model of a disordered alloy, made by putting other elements into a structure from the Materials Project or the Crystallography Open Database and relaxing it with the learned potential PET-OMat"}, "ground_state": {"method": "r²SCAN", "program": "dft", "energy_above_hull_meV_per_atom": 782, "magnetic_order": "none"}, "notes_on_the_results": {"notes": ["With the Ga on Si, a check fails. The crystal itself has a lower form, into which the defect lets it relax. With the atom put back, the supercell of 72 atoms relaxes to 320 meV per atom under the crystal, or 23.03 eV in all. There N has moved furthest, by 0.54 Å, and to within 0.1 Å the space group is R-3. The electrons or holes that it frees crowd the bands of so small a supercell, which can make its energy far too high. With the Ga on Ta, a check fails. The crystal itself has a lower form, into which the defect lets it relax. With the atom put back, the supercell of 72 atoms relaxes to 291 meV per atom under the crystal, or 20.96 eV in all. There N has moved furthest, by 0.77 Å, and to within 0.1 Å the space group is P-1. The electrons or holes that it frees crowd the bands of so small a supercell, which can make its energy far too high. With a vacancy of Si at 4.39 Å, a check fails. The crystal itself has a lower form, into which the defect lets it relax. With the atom put back, the supercell of 72 atoms relaxes to 343 meV per atom under the crystal, or 24.67 eV in all. There N has moved furthest, by 0.69 Å, and to within 0.1 Å the space group is P1. The crystal itself has a lower form, into which the defect lets it relax. With the atom put back, the supercell of 72 atoms relaxes to 320 meV per atom under the crystal, or 23.03 eV in all. There N has moved furthest, by 0.55 Å, and to within 0.1 Å the space group is R-3. So the numbers below are only as calculated, and none counts as a value.", "Its heat of solution on Si is −0.63 eV, counted from α-Ga (space group Cmce), so dissolving it gives off heat. That is for the growth of the host that favours the solute most, with a chemical potential, counted from the element at 0 K, of −0.44 eV for Si, in equilibrium with solid Si₃N₄ from the Materials Project and solid TaN from the Materials Project. It would be −0.23 eV on Ta, 3.51 eV on N2 and 4.19 eV on N1, in the growth that favours each. None of the compounds of Ga that were calculated would form first in that growth, so the heat at saturation is the same. With little or no cost even then, it may dissolve far beyond the dilute limit, or form a compound that isn't listed. The host lies 782 meV per atom above its competing phases, which set the chemical potentials. Its own atoms' are on average that much higher, and one element's may be several times that, which would shift the heats.", "Relaxing moves the nearest atoms: 6 N by 0.45 Å outwards on average. By the cell's stress and the host's bulk modulus, each atom of Ga would swell the crystal by 1.0 Å³, or 9% of a mean atom's volume. No moment was put on the solute.", "Its binding energy with a vacancy of Si at 4.39 Å is −1.95 eV, so they repel. There the Ga, which is on Si, moves 0.29 Å away from the empty site. With other neighbours it is −2.69 eV for N2 at 2.20 Å. Each is counted from the solute and the vacancy in cells of their own, with every cell corrected for its strain. A lone vacancy takes −4.05 eV on Si and −2.10 eV on N2, in the growth for which the heat of solution is given. A kind that takes over 0.3 eV more than the cheapest is rare, and its binding doesn't count.", "With the Ga on N2, a check fails. Of the 18 atoms over 5.4 Å away, it moves 4 by more than the 0.5 Å that is allowed. The largest such move is N's 0.55 Å, so the supercell may be too small for it, or the crystal unstable. The crystal itself has a lower form, into which the defect lets it relax. With the atom put back, the supercell of 72 atoms relaxes to 303 meV per atom under the crystal, or 21.83 eV in all. There N has moved furthest, by 0.81 Å, and to within 0.1 Å the space group is P-1. The electrons or holes that it frees crowd the bands of so small a supercell, which can make its energy far too high. With the Ga on N1, a check fails. Of the 18 atoms over 5.4 Å away, it moves 6 by more than the 0.5 Å that is allowed. The largest such move is N's 0.57 Å, so the supercell may be too small for it, or the crystal unstable. The crystal itself has a lower form, into which the defect lets it relax. With the atom put back, the supercell of 72 atoms relaxes to 320 meV per atom under the crystal, or 23.03 eV in all. There N has moved furthest, by 0.55 Å, and to within 0.1 Å the space group is R-3. The electrons or holes that it frees crowd the bands of so small a supercell, which can make its energy far too high. With a vacancy of N2 at 2.20 Å, a check fails. The crystal itself has a lower form, into which the defect lets it relax. With the atom put back, the supercell of 72 atoms relaxes to 335 meV per atom under the crystal, or 24.14 eV in all. There N has moved furthest, by 0.74 Å, and to within 0.1 Å the space group is P1. The electrons or holes that it frees crowd the bands of so small a supercell, which can make its energy far too high. That bears on no value, but does on any figure above for that site or pair."]}, "run_times": {"this_property": ["Choice of a supercell: 2 s on 16 vCPUs (AMD EPYC).", "r²SCAN single point, 27 runs: from 20 s (8 atoms, 1,944 k-points) to 5.4 min (72 atoms, 6×6×6 k-mesh) on 16 vCPUs (AMD EPYC), summing to 55 min.", "r²SCAN relaxation in a fixed cell, 16 runs (3×3×3 k-mesh): from 33 s (72 atoms, 9 steps) to 4.8 min (71 atoms, 21 steps) on 16 vCPUs (AMD EPYC), summing to 32 min.", "Together these used 23 vCPU-hours.", "Its runs, timed or not, include those on the perfect crystal, but not any shared ones behind its elements' energies and its competing phases."]}}